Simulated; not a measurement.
{"formula": "VFeIrGa", "space_group": "F-43m", "property": "Bader charges", "method": {"name": "r²SCAN, with Bader's analysis of the density", "program": "our DFT code", "known_error": "In our tests on over 100 crystals, our DFT code's and VASP's mean charges of an element differed by 0.01 e in the median, and by about 0.3 e at most, in perchlorates, where our DFT code's match a calculation with all the electrons."}, "notes": ["A Bader charge is not an oxidation state: in a salt it's usually smaller, and in an alloy it also counts how the atoms share the space.", "Our own script averages the atoms' charges, and gives any maximum of the density on a bond between two like atoms of a non-metal or metalloid to those atoms.", "Electrons between the atoms, as in an electride, count as an atom's unless the density has a maximum there.", "The values leave out spin–orbit coupling.", "The remaining notes are on the crystal's structure and ground state.", "r²SCAN puts the magnetic metals Cr, Fe and Co too low in energy beside many of their compounds, so one that has been made can seem unstable, most of all where that element is among its competing phases.", "r²SCAN can give a metal moments that are too large, or that the real one lacks, and can choose the wrong order."], "caution": "The crystal's structure or ground state is in some doubt; see the notes after the results.", "values": {"mean_charges_e": {"V": 1.15, "Fe": 0.07, "Ir": -1.58, "Ga": 0.36}, "mean_basin_volumes_Å3": {"V": 9.4, "Fe": 11.8, "Ir": 20.0, "Ga": 11.5}}, "structure": {"cell": {"a": 5.95}, "sites": [["V", "4a", 0, 0, 0], ["Fe", "4c", 0.25, 0.25, 0.25], ["Ir", "4d", 0.75, 0.75, 0.75], ["Ga", "4b", 0.5, 0.5, 0.5]], "relaxed_in": "r²SCAN", "starting_structure": "a calculated one from the Open Quantum Materials Database"}, "ground_state": {"method": "r²SCAN", "program": "our DFT code", "energy_above_hull_meV_per_atom": 14, "magnetic_order": "antiferromagnetic"}, "notes_on_the_results": {"notes": ["The remaining notes are on the crystal's structure and ground state.", "In its magnetic order, a distortion strains the crystal by up to 2.2%, which is averaged out in the structure that is given."]}, "run_times": {"this_property": ["Our DFT code, r²SCAN single point with Bader charges (8 atoms, 810 k-points, spin-polarised): 2.4 min on 4 vCPUs (Intel Xeon)."]}}